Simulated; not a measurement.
{"formula": "NaAgPb2I6", "space_group": "R3", "property": "relaxed structure and formation energy", "method": {"name": "r²SCAN+rVV10", "program": "dft"}, "notes": ["A learned potential took the relaxation's first steps, and DFT finished it. No distortion of lower symmetry was looked for, except any that an order of spins or orbitals brings, so the crystal may be unstable against one.", "The values with spin–orbit coupling rest on a further run, with no atom moved. All the others leave it out. In our tests on four compounds of Pb, formation energies lay 0.12 eV per atom below measured enthalpies on average without the coupling, and 0.03 below with it.", "The hull is built from a list of measured and predicted phases of these elements, in the same method. Most of those were relaxed by a learned potential and then loosely by DFT, which in a few left the potential's cell as it was.", "In our tests the cohesive energies of 22 transition metals missed by 0.4 eV per atom on average, and a compound carries its elements' errors in proportion.", "Without spin–orbit coupling, which lowers free atoms of Tl, Pb, Bi and Po, the cohesive energy is too high.", "A label such as Pb1 counts that element's sites, in the structure's order.", "The formation energy is relative to bcc Na, fcc Ag, fcc Pb and solid I₂.", "Our list of phases has no other structure of this formula, so none was compared.", "r²SCAN+rVV10 puts Cu's and Ag's filled d levels too high, so such a compound's gap is typically 1 to 2 eV too narrow, and can close.", "With spin–orbit coupling a gap in r²SCAN+rVV10 is usually too narrow, so it needn't be nearer the real one than the gap without."], "values": {"formation_energy_eV_per_atom": -0.751, "energy_above_hull_meV_per_atom": 36, "cohesive_energy_eV_per_atom": 2.67, "band_gap_eV": 2.6, "gap_is_direct": false, "least_direct_gap_eV": 2.71, "density_g_per_cm3": 5.62, "volume_Å3_per_atom": 38.59, "magnetic_order": "none", "formation_energy_with_spin_orbit_eV_per_atom": -0.693, "band_gap_with_spin_orbit_eV": 1.69, "least_direct_gap_with_spin_orbit_eV": 1.69, "dimensions_of_bonding": 3, "is_polar": true, "nearest_neighbours_Å": {"Ag–I": 3.03, "Na–I": 3.12, "Pb–I": 3.2}, "neighbours": {"Na": "6 I (3 at 3.12 and 3 at 3.21 Å) [NaI₆ octahedron]", "Ag": "6 I (3 at 3.03 and 3 at 3.08 Å) [AgI₆ octahedron]", "Pb1": "6 I (3 at 3.20 and 3 at 3.24 Å) [PbI₆ octahedron, angles 84 to 99°]", "Pb2": "6 I (3 at 3.22 and 3 at 3.24 Å) [PbI₆ octahedron, angles 82 to 98°]", "I1": "1 Ag at 3.03 Å, 1 Na at 3.21 Å and 2 Pb at 3.22 and 3.24 Å", "I2": "1 Ag at 3.08 Å, 1 Na at 3.12 Å and 2 Pb at 3.20 and 3.24 Å"}, "shortest_distances_of_other_pairs_Å": {"Ag–Pb": 3.97, "Na–Pb": 3.97}, "lowest_mixture_of_other_formulas": [{"formula": "PbI2", "space_group": "P6_3mc", "share_of_atoms": 0.6, "formation_energy_eV_per_atom": -0.732, "structure_is_from": "the Materials Project"}, {"formula": "AgI", "space_group": "P6_3mc", "share_of_atoms": 0.2, "formation_energy_eV_per_atom": -0.269, "structure_is_from": "the Materials Project"}, {"formula": "NaI", "space_group": "Fm-3m", "share_of_atoms": 0.2, "formation_energy_eV_per_atom": -1.472, "structure_is_from": "the Materials Project"}], "energy_above_that_mixture_meV_per_atom": 36}, "structure": {"cell": {"a": 7.849, "c": 21.701}, "sites": [["Na", "3a", 0, 0, 0], ["Ag", "3a", 0, 0, 0.5017], ["Pb", "3a", 0, 0, 0.1831], ["Pb", "3a", 0, 0, 0.6846], ["I", "9b", -0.0028, 0.3558, 0.7571], ["I", "9b", 0.0175, 0.6961, 0.5875]], "relaxed_in": "r²SCAN+rVV10", "before_relaxation": {"source": "a calculated one from the Alexandria database", "space_group": "R3", "cell": {"a": 8.029, "c": 21.874}, "sites": [["Na", "3a", 0, 0, 0], ["Ag", "3a", 0, 0, 0.5001], ["Pb", "3a", 0, 0, 0.1878], ["Pb", "3a", 0, 0, 0.6893], ["I", "9b", 0.0034, 0.3593, 0.7617], ["I", "9b", 0.0118, 0.7007, 0.5917]]}}, "notes_on_the_results": {"notes": ["Through its 6 I, Na shares a face with 1 Pb, edges with 3 Pb, and corners with 6 Ag and 3 Pb. Through its 6 I, Ag shares a face with 1 Pb, edges with 3 Pb, and corners with 6 Na and 3 Pb. Through its 6 I, Pb1 shares a face with 1 Na, edges with 3 Ag, and corners with 3 Na and 6 Pb (Pb–I–Pb 127 to 129°). Through its 6 I, Pb2 shares a face with 1 Ag, edges with 3 Na, and corners with 3 Ag and 6 Pb (Pb–I–Pb 127 to 129°).", "No moments survive from a start with parallel spins.", "The band gap is indirect, from Γ to the zone-boundary point k = (0, 0.5, 1). The least direct gap lies at the zone-boundary point k = (0, 0.5, 1). Here k is in the reciprocal axes of the conventional cell."], "on_the_method": {"known_error": "On compounds with a large volume per atom in our tests, it missed measured formation enthalpies by 0.06 eV per atom and volumes by 1.7% on average. Its competing phases and elements may have used any of our builds. Put on one zero, their energies agreed within 0.13 meV per atom in nine of ten, but about one magnetic run in fifty ended in another state."}}, "run_times": {"relaxation_and_ground_state": ["The learned potential PET-MAD, first guess at the structure, which DFT may not use (10 atoms): 11 s on 4 vCPUs (AMD EPYC).", "r²SCAN+rVV10 single point, 2 runs (10 atoms): 9 s (16 k-points) and 26 s (3×3×3 k-mesh, spin-polarised) on 4 vCPUs (Intel Xeon).", "r²SCAN+rVV10 relaxation (10 atoms, 3×3×3 k-mesh, 7 steps): 28 s on 4 vCPUs (Intel Xeon).", "r²SCAN+rVV10 relaxation (10 atoms, 100 k-points, 2 steps): 12 s on 16 vCPUs (Intel Xeon).", "r²SCAN+rVV10 single point with band energies, 2 runs (10 atoms, 3×3×3 k-mesh): 14 s (bands at 36 k-points) and 15 s (bands at 53 k-points) on 16 vCPUs (Intel Xeon).", "r²SCAN+rVV10+SOC single point with band energies, 2 runs (10 atoms, 16 k-points): 15 s (with a search for the band edges over many further k-points) and 16 s (bands at 9 k-points) on 16 vCPUs (Intel Xeon).", "Together these used 24 vCPU-minutes."]}}